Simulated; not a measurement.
{"material": "amorphous SiO₂/largely crystalline HfO₂ with an oxide layer of 75% Y and 25% B", "family": "dipole layers between amorphous silica and largely crystalline hafnia", "design": {"dopant": "Y", "codopant": "B", "share": 25}, "added_cations_1e14_per_cm2": {"B": 1.81, "Y": 5.44}, "method": "Learned potentials made this structure. NEP89 quenched the two films, and PET-MAD relaxed them, and then, with every mass set to 25 u, melted the middle of the stack at 5000 K, held it at 3200 K for 4.5 ps, cooled it to 1400 K in 9 ps and then to 100 K, and relaxed it. r²SCAN at 500 eV (PAW, Γ point, dipole correction) then relaxed it for up to 12 steps, towards 0.12 eV/Å. Atoms tagged 0 stayed where the potentials put them, and those tagged 2 moved as one body. The undoped stacks' and crystalline oxides' values were calculated beforehand in the DFT code, with the same PAW files. A threshold shift is the vacuum step of a blank, which is the same stack with a layer of HfO₂, less this stack's.", "check_against_measurements": "This method missed its check: for six elements, differences between mean shifts were 0.32 V off, where 0.25 was allowed and predicting no change gives 0.44. That supports a large change's direction, and not its size. The other quantities are unchecked. No measured shift was compared for B. Measured with Y alone, in other stacks: −0.14 V for 0.1 nm of its oxide, and −0.22 V for 0.7 nm (Zheng et al., IEEE Transactions on Electron Devices, 2022).", "limits": "There is no silicon channel, gate metal or fixed charge, and the layer was put at the interface by hand. The potentials have no explicit long-range electrostatics. PET-MAD's energies favour large dipoles more than r²SCAN's do, so it probably exaggerates differences between layers. The slab's free faces can set its gap. The melt's height is fixed by an assumed volume for each oxide, which the added thickness mostly repeats.", "note": "This is one small glass. Its step scatters from glass to glass by 0.6 to 1.2 V, depending on the layer, so only the mean of many is a prediction. A state's shares are as the DFT code divides it among the atoms, and another division would give other shares.", "zero_of_the_shifts": "The blank only adds HfO₂ to HfO₂, which should shift nothing, yet its vacuum step lies 0.26 ± 0.05 V from that of the stack with no layer, for an unknown cause. So the zero of these shifts is unsure by about that much, and those from the blank were mostly more negative than the measured ones.", "threshold_shift_of_all_cells_V": {"mean": -0.289, "standard_error": 0.069, "cells": 127, "mean_from_the_stack_with_no_layer": -0.021}, "r2SCAN": {"vacuum_step_hafnia_less_silica_eV": -0.699, "slab_gap_eV": 4.244, "highest_filled_state_shares": {"O": 0.95, "Si": 0.0, "Hf": 0.02, "B": 0.0, "Y": 0.03}, "lowest_empty_state_shares": {"O": 0.6, "Si": 0.09, "Hf": 0.09, "B": 0.02, "Y": 0.2}, "threshold_shift_V": -0.403, "largest_force_left_eV_per_angstrom": 0.134, "dopants": {"B": {"effective_coordination_number": 2.93, "oxygen_bond_angstrom": 1.368, "share_of_its_oxygens_on_Si": 0.67, "share_of_its_oxygens_on_Hf": 0.17}, "Y": {"effective_coordination_number": 5.25, "oxygen_bond_angstrom": 2.26, "share_of_its_oxygens_on_Si": 0.68, "share_of_its_oxygens_on_Hf": 0.32}}, "Si_O_Si_bridges": 39, "oxygens_on_one_Si": 18, "O_O_bonds": 0}, "structure_from_the_learned_potentials": {"cell_angstrom": [10.5, 10.5, 29.0], "elements": "O Si O Si O O Si Si O Si O Si O O O O Si O O O O Si Si O O O Si O O O O O Si O O O O Si O O O O Si O O Si Si Si O O O Si O O Si O O O O O O Si Si O O O O O Si Si Si Si O O O O O Hf O Hf O Hf O O O O Hf O O O Hf O O O Hf Hf O O O O O Hf O O O Hf O O O O O Hf Hf Hf Hf Hf Hf O O Hf O O O O Hf Hf O Hf O O Hf O Hf O O O O Hf Hf Hf O O O O B Y Y O O O Y Y Y O Y O O B O O O O O O", "tags": "11000111100000111010100001100110101010001001010000001100100111111111110012121112111122121221121111122122122212211212212221221212222211112212121111111111111111111111", "positions_angstrom": [[4.966, 2.467, 14.365], [0.102, 0.042, 14.274], [5.775, 4.204, 5.679], [0.482, 7.724, 6.322], [7.397, 4.171, 7.688], [2.892, 3.781, 10.152], [6.917, 1.105, 10.827], [5.018, 4.032, 13.99], [4.18, 4.765, 15.159], [7.151, 4.893, 6.242], [1.87, 5.605, 8.557], [2.647, 4.184, 8.568], [4.549, 8.046, 6.58], [10.038, 4.964, 7.553], [6.918, 2.387, 9.796], [5.705, 6.135, 11.23], [5.821, 7.091, 10.01], [0.224, 9.252, 5.778], [7.028, 1.045, 14.543], [6.677, 8.81, 7.693], [5.811, 1.287, 12.038], [1.114, 0.074, 6.23], [10.056, 5.0, 5.922], [2.691, 8.866, 8.483], [0.391, 0.531, 7.598], [1.68, 4.676, 12.357], [1.43, 6.105, 13.128], [0.072, 7.45, 7.897], [1.223, 1.496, 5.449], [9.981, 5.905, 9.978], [10.165, 2.697, 12.109], [8.544, 4.627, 5.418], [3.348, 9.18, 9.926], [0.797, 4.043, 5.442], [0.179, 0.153, 12.533], [3.434, 2.932, 5.733], [6.805, 10.272, 9.9], [5.918, 7.465, 7.211], [4.088, 4.281, 7.832], [10.306, 6.548, 5.44], [7.037, 3.096, 17.041], [8.363, 1.619, 7.783], [0.286, 5.98, 8.578], [9.882, 1.43, 14.744], [2.669, 10.062, 6.283], [3.79, 5.957, 16.218], [9.507, 0.617, 8.406], [7.537, 9.067, 9.038], [5.611, 6.534, 8.503], [2.092, 7.518, 6.27], [8.942, 9.605, 8.51], [4.738, 3.371, 6.636], [1.723, 0.137, 14.56], [10.011, 1.074, 9.92], [7.131, 2.637, 8.173], [1.788, 3.089, 7.695], [4.435, 7.283, 15.483], [5.706, 2.26, 7.406], [6.842, 6.506, 6.274], [0.674, 7.061, 11.96], [3.588, 0.143, 10.444], [9.802, 1.267, 11.54], [2.87, 3.71, 11.776], [8.236, 0.921, 11.742], [6.349, 4.892, 13.836], [2.109, 8.753, 11.044], [4.638, 8.236, 10.237], [2.557, 2.295, 12.443], [5.69, 1.111, 13.662], [9.574, 6.956, 11.138], [1.808, 2.898, 6.058], [3.081, 8.616, 6.918], [7.956, 0.576, 17.446], [2.024, 8.986, 23.578], [9.029, 5.974, 19.917], [5.524, 8.983, 23.574], [8.877, 3.912, 15.291], [0.459, 6.522, 19.466], [10.205, 2.768, 17.337], [3.775, 2.586, 23.14], [3.596, 0.292, 17.705], [3.663, 1.584, 19.31], [4.579, 5.775, 17.64], [0.194, 5.113, 18.032], [3.777, 4.056, 21.75], [7.277, 4.054, 21.758], [5.603, 4.024, 18.197], [2.033, 6.542, 23.523], [1.788, 2.536, 19.093], [0.274, 4.058, 21.762], [7.274, 2.581, 23.145], [7.199, 5.323, 18.107], [3.619, 8.235, 17.993], [9.024, 6.542, 23.53], [3.716, 6.698, 19.458], [10.452, 1.562, 19.112], [2.149, 5.328, 19.824], [8.749, 2.757, 19.383], [6.506, 7.617, 14.434], [2.028, 3.734, 23.57], [7.278, 1.329, 21.559], [5.424, 9.171, 18.272], [3.783, 6.584, 21.564], [0.267, 1.332, 21.564], [8.82, 6.476, 16.388], [5.527, 5.173, 22.046], [0.272, 9.304, 21.765], [7.277, 6.582, 21.568], [7.408, 8.373, 18.427], [3.773, 9.304, 21.758], [9.022, 3.733, 23.578], [8.226, 1.862, 15.923], [1.67, 3.814, 17.442], [3.776, 7.835, 23.151], [1.892, 9.304, 18.466], [0.274, 7.837, 23.158], [9.024, 5.174, 22.054], [2.164, 0.129, 19.93], [5.526, 1.29, 23.51], [7.275, 7.834, 23.154], [3.773, 1.329, 21.559], [9.0, 0.197, 19.939], [7.277, 9.301, 21.76], [5.526, 6.54, 23.524], [8.901, 4.642, 17.266], [0.273, 2.586, 23.148], [3.797, 3.046, 17.65], [5.526, 10.418, 22.041], [0.277, 6.584, 21.573], [9.022, 8.985, 23.582], [2.023, 10.421, 22.047], [5.522, 3.732, 23.571], [7.147, 6.716, 19.516], [0.398, 0.074, 17.811], [5.573, 2.54, 19.505], [1.863, 2.935, 15.639], [2.023, 1.294, 23.515], [9.023, 10.421, 22.048], [7.407, 1.356, 19.392], [2.028, 5.174, 22.048], [2.286, 5.677, 16.653], [9.021, 1.291, 23.521], [2.038, 7.867, 19.896], [5.449, 5.301, 19.931], [5.681, 8.003, 15.455], [0.314, 3.382, 14.036], [3.266, 1.307, 15.722], [2.783, 6.864, 13.398], [4.432, 0.119, 13.934], [8.561, 6.64, 12.258], [8.307, 6.031, 14.344], [9.114, 8.908, 17.034], [4.947, 6.677, 13.112], [5.384, 7.835, 19.779], [2.693, 0.214, 12.429], [4.214, 4.295, 12.565], [10.163, 8.452, 10.624], [0.885, 8.219, 11.175], [5.913, 9.002, 16.31], [9.842, 9.324, 14.962], [0.234, 5.686, 14.11], [7.386, 7.741, 9.963], [5.528, 0.094, 19.706], [0.256, 8.017, 18.143]]}, "structure_after_r2SCAN": {"cell_angstrom": [10.5, 10.5, 29.0], "elements": "O Si O Si O O Si Si O Si O Si O O O O Si O O O O Si Si O O O Si O O O O O Si O O O O Si O O O O Si O O Si Si Si O O O Si O O Si O O O O O O Si Si O O O O O Si Si Si Si O O O O O Hf O Hf O Hf O O O O Hf O O O Hf O O O Hf Hf O O O O O Hf O O O Hf O O O O O Hf Hf Hf Hf Hf Hf O O Hf O O O O Hf Hf O Hf O O Hf O Hf O O O O Hf Hf Hf O O O O B Y Y O O O Y Y Y O Y O O B O O O O O O", "tags": "11000111100000111010100001100110101010001001010000001100100111111111110012121112111122121221121111122122122212211212212221221212222211112212121111111111111111111111", "positions_angstrom": [[4.993, 2.412, 14.276], [0.097, -0.007, 14.113], [5.775, 4.204, 5.679], [0.482, 7.724, 6.322], [7.397, 4.171, 7.688], [2.883, 3.729, 10.114], [6.906, 1.119, 10.775], [5.149, 3.942, 13.796], [4.416, 4.922, 14.863], [7.151, 4.893, 6.242], [1.87, 5.605, 8.557], [2.647, 4.184, 8.568], [4.549, 8.046, 6.58], [10.038, 4.964, 7.553], [6.917, 2.416, 9.78], [5.753, 6.031, 11.15], [5.849, 7.066, 10.003], [0.224, 9.252, 5.778], [6.988, 0.868, 14.325], [6.677, 8.81, 7.693], [5.755, 1.296, 11.92], [1.114, 0.074, 6.23], [10.056, 5.0, 5.922], [2.691, 8.866, 8.483], [0.391, 0.531, 7.598], [1.725, 4.649, 12.295], [1.456, 6.049, 13.097], [0.072, 7.45, 7.897], [1.223, 1.496, 5.449], [9.979, 5.888, 9.968], [10.138, 2.735, 12.072], [8.544, 4.627, 5.418], [3.371, 9.138, 9.917], [0.797, 4.043, 5.442], [0.18, 0.18, 12.397], [3.434, 2.932, 5.733], [6.796, 10.282, 9.861], [5.918, 7.465, 7.211], [4.088, 4.281, 7.832], [10.306, 6.548, 5.44], [6.881, 2.675, 17.019], [8.363, 1.619, 7.783], [0.286, 5.98, 8.578], [9.865, 1.355, 14.638], [2.669, 10.062, 6.283], [3.907, 6.068, 15.934], [9.507, 0.617, 8.406], [7.537, 9.067, 9.038], [5.611, 6.534, 8.503], [2.092, 7.518, 6.27], [8.942, 9.605, 8.51], [4.738, 3.371, 6.636], [1.701, 0.104, 14.424], [10.016, 1.118, 9.882], [7.131, 2.637, 8.173], [1.788, 3.089, 7.695], [4.491, 7.436, 15.244], [5.706, 2.26, 7.406], [6.842, 6.506, 6.274], [0.688, 7.02, 11.943], [3.606, 0.113, 10.388], [9.785, 1.314, 11.486], [2.882, 3.657, 11.73], [8.222, 0.949, 11.69], [6.559, 4.626, 13.601], [2.124, 8.704, 11.016], [4.647, 8.188, 10.271], [2.532, 2.261, 12.41], [5.628, 1.039, 13.517], [9.594, 6.927, 11.144], [1.808, 2.898, 6.058], [3.081, 8.616, 6.918], [8.156, 0.465, 17.138], [2.151, 9.042, 23.217], [9.148, 5.918, 19.463], [5.651, 9.04, 23.212], [8.866, 3.79, 15.342], [0.592, 6.656, 19.127], [10.592, 2.917, 17.172], [3.902, 2.643, 22.779], [3.79, 0.312, 17.461], [3.8, 1.644, 19.055], [4.695, 5.822, 17.337], [0.423, 5.304, 17.679], [3.904, 4.112, 21.388], [7.403, 4.111, 21.397], [5.643, 4.008, 17.945], [2.16, 6.599, 23.161], [1.997, 2.652, 18.947], [0.401, 4.115, 21.4], [7.401, 2.638, 22.783], [7.271, 5.184, 17.749], [3.76, 8.289, 17.658], [9.151, 6.598, 23.168], [3.844, 6.783, 19.12], [10.687, 1.607, 18.824], [2.282, 5.406, 19.442], [8.882, 2.928, 18.902], [6.607, 7.447, 14.267], [2.155, 3.791, 23.208], [7.405, 1.386, 21.197], [5.572, 9.225, 17.97], [3.91, 6.64, 21.202], [0.394, 1.389, 21.202], [8.915, 6.487, 16.27], [5.654, 5.23, 21.685], [0.399, 9.361, 21.403], [7.404, 6.639, 21.206], [7.502, 8.336, 18.121], [3.9, 9.36, 21.396], [9.149, 3.79, 23.216], [8.112, 1.771, 15.67], [1.888, 3.931, 17.259], [3.903, 7.892, 22.789], [2.048, 9.384, 18.124], [0.401, 7.894, 22.796], [9.151, 5.231, 21.692], [2.255, 0.194, 19.603], [5.652, 1.347, 23.149], [7.401, 7.891, 22.793], [3.9, 1.386, 21.197], [9.146, 0.364, 19.575], [7.403, 9.358, 21.398], [5.653, 6.596, 23.162], [9.144, 4.541, 17.311], [0.4, 2.643, 22.787], [3.899, 3.052, 17.367], [5.652, 10.474, 21.68], [0.403, 6.641, 21.211], [9.149, 9.042, 23.221], [2.15, 10.478, 21.685], [5.649, 3.788, 23.209], [7.233, 6.663, 19.134], [0.753, 0.291, 17.431], [5.626, 2.65, 19.367], [2.041, 3.036, 15.41], [2.15, 1.351, 23.153], [9.15, 10.478, 21.686], [7.514, 1.476, 18.974], [2.154, 5.231, 21.686], [2.408, 5.761, 16.292], [9.147, 1.348, 23.16], [2.176, 7.948, 19.567], [5.552, 5.369, 19.596], [5.802, 8.013, 15.214], [0.353, 3.318, 14.018], [3.242, 1.289, 15.554], [2.814, 6.81, 13.324], [4.369, 0.068, 13.783], [8.555, 6.621, 12.232], [8.368, 5.878, 14.295], [9.118, 8.717, 16.659], [4.973, 6.564, 13.012], [5.515, 7.886, 19.454], [2.636, 0.188, 12.326], [4.284, 4.19, 12.415], [10.178, 8.423, 10.616], [0.901, 8.178, 11.154], [6.112, 9.04, 16.004], [9.861, 9.2, 14.637], [0.244, 5.596, 14.044], [7.39, 7.747, 9.958], [5.737, 0.175, 19.353], [0.348, 8.191, 17.864]]}, "run_times": ["melt and quench of 2 cells with the learned potential PET-MAD, 64 runs (164 atoms): 1,966 to 5,581 s each on 4 vCPUs (AMD EPYC, Intel Xeon).", "r²SCAN relaxation, 127 runs (164 atoms): 121 to 955 s each on 16 vCPUs (AMD EPYC, Intel Xeon).", "HSE06 single point, 4 runs (164 atoms): 541 to 671 s each on 16 vCPUs (AMD EPYC)."]}